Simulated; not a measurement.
{"formula": "Au6Ge2Bi", "space_group": "C2/m", "property": "Bader charges", "method": {"name": "r²SCAN, with Bader's analysis of the density", "program": "our DFT code", "known_error": "In our tests on over 100 crystals, our DFT code's and VASP's mean charges of an element differed by 0.01 e in the median, and by about 0.3 e at most, in perchlorates, where our DFT code's match a calculation with all the electrons."}, "notes": ["A Bader charge is not an oxidation state: in a salt it's usually smaller, and in an alloy it also counts how the atoms share the space.", "Our own script averages the atoms' charges, and gives any maximum of the density on a bond between two like atoms of a non-metal or metalloid to those atoms.", "Electrons between the atoms, as in an electride, count as an atom's unless the density has a maximum there.", "The values leave out spin–orbit coupling."], "structure": {"cell": {"a": 10.864, "b": 3.956, "c": 8.733, "beta": 101.97}, "sites": [["Au", "4i", 0.024, 0, 0.6683], ["Au", "4i", 0.2861, 0, 0.904], ["Au", "4i", 0.2951, 0, 0.3289], ["Ge", "4i", 0.3675, 0, 0.6313], ["Bi", "2a", 0, 0, 0]], "relaxed_in": "r²SCAN", "starting_structure": "a calculated one from the Alexandria database"}, "values": {"mean_charges_e": {"Au": -0.32, "Ge": 0.6, "Bi": 0.72}, "mean_basin_volumes_Å3": {"Au": 21.4, "Ge": 15.4, "Bi": 24.3}}, "ground_state": {"method": "r²SCAN", "program": "our DFT code", "energy_above_hull_meV_per_atom": 78, "magnetic_order": "none"}, "run_times": {"this_property": ["Our DFT code, r²SCAN single point with Bader charges (9 atoms, 540 k-points): 14 s on 16 vCPUs (AMD EPYC)."]}}